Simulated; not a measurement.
{"formula": "RuSbP", "space_group": "P2_1/c", "property": "plasma frequency and Fermi velocity", "method": {"name": "r²SCAN", "program": "The DFT code and BoltzTraP2 26.3.1", "known_error": "In our tests on 28 metals, its plasma frequencies missed the measured ones by 13% in the median and were mostly too high, most of all in the magnets Fe and FeSn, at 1.7 and 2.6 times the measured."}, "notes": ["BoltzTraP2 interpolated the bands from 709 irreducible k-points. The sums over the Fermi surface are at 300 K, without spin–orbit coupling. The plasma frequency is Drude's, unscreened. All electrons are taken to have one mean free path λ, which isn't calculated. Correlations that make electrons heavier are left out."], "values": {"plasma_frequency_eV": 2.74, "rms_fermi_velocity_1e5_m_per_s": 3.24, "resistivity_times_mean_free_path_1e-16_ohm_m2": 22.7, "lowest_plasma_frequency_eV": 2.48, "highest_plasma_frequency_eV": 2.87, "resistivity_times_mean_free_path_along_best_axis_1e-16_ohm_m2": 20.2, "resistivity_times_mean_free_path_along_worst_axis_1e-16_ohm_m2": 27.3}, "structure": {"cell": {"a": 6.164, "b": 6.219, "c": 6.204, "beta": 109.62}, "sites": [["Ru", "4e", 0.1991, 0.0179, 0.1938], ["Sb", "4e", 0.3528, 0.6186, 0.1393], ["P", "4e", 0.1446, 0.1489, 0.8339]], "relaxed_in": "r²SCAN", "starting_structure": "a calculated one from the Alexandria database"}, "ground_state": {"method": "r²SCAN", "program": "dft", "energy_above_hull_meV_per_atom": 102, "magnetic_order": "none"}, "notes_on_the_results": {"notes": ["The plasma frequency is 2.87 eV along b, 2.84 at 14° from [10−1] and 2.48 at 14° from [101], with a root mean square of 2.74. On their own k-mesh, these sums have 0.51 states per eV and atom at the Fermi level.", "The resistivity times λ is 20.2 × 10⁻¹⁶ Ω m² along b, 21.7 at 13° from [10−1] and 27.3 at 13° from [101], with a harmonic mean of 22.7."]}, "run_times": {"this_property": ["r²SCAN single point with band energies, 5 runs (12 atoms, 192 k-points): from 19 s (bands at 113 k-points) to 33 s (bands at 709 k-points) on 16 vCPUs (Intel Xeon), summing to 2.2 min.", "BoltzTraP2, band interpolation and Boltzmann transport, 3 runs (12 atoms, 5 bands): from 3 s (113 irreducible k-points) to 3 s (709 irreducible k-points) on 4 vCPUs (AMD EPYC), summing to 9 s.", "Together these used 36 vCPU-minutes."]}}